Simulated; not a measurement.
{"formula": "CeC2", "space_group": "I4/mmm", "property": "relaxed structure and ground state", "method": {"name": "rev-vdW-DF2", "program": "VASP 6.6.1", "in_general": "The crystal is relaxed with density functional theory in VASP, a plane-wave PAW code, using rev-vdW-DF2, a nonlocal van der Waals functional, with spin. DFT starts from a learned potential's guess (PET-MAD or PET-OMat) where that lies near the starting structure, and from the starting structure too where the guess goes far. A few collinear magnetic orders are tried wherever a moment survives, and the relaxation keeps the starting symmetry unless such an order lowers it. All this is at 0 K, for perfectly ordered crystals, without zero-point energy, spin–orbit coupling or a Hubbard U. VASP gives the energies, forces and stresses, and our own optimiser moves the atoms and the cell, with the stress corrected for the finite cutoff."}, "notes": ["Ce's 4f electrons are in the valence. Functionals often place such levels poorly, and we haven't tested rev-vdW-DF2 on them."], "structure": {"cell": {"a": 3.747, "c": 6.306}, "sites": [["Ce", "2a", 0, 0, 0], ["C", "4e", 0, 0, 0.3961]], "relaxed_in": "rev-vdW-DF2", "starting_structure": "a measured one from the Crystallography Open Database", "before_relaxation": {"space_group": "I4/mmm", "cell": {"a": 3.875, "c": 6.477}, "sites": [["Ce", "2a", 0, 0, 0], ["C", "4e", 0, 0, 0.4011]]}}, "values": {"volume_Å3_per_atom": 14.76, "density_g_per_cm3": 6.16, "formation_energy_eV_per_atom": -0.219, "band_gap_eV": 0.0, "magnetic_order": "none"}, "measured": ["Measured at an unlisted temperature: a = 3.875 Å and c = 6.477 Å (Atoji, Journal of Chemical Physics 46, 1891, 1967; COD 1528322). The relaxed volume is 9.0% smaller. In the measured cell, the relaxed fractional coordinates put every atom within 0.04 Å of its measured place. One C atom's nearest C in the measured crystal lies at 1.28 Å, and in the relaxed one those two lie 1.31 Å apart. Either the calculation or the measurement may be at fault, since published coordinates are often much less sure than the cell."], "notes_on_the_results": {"notes": ["Relaxed CeC₂: space group I4/mmm, 3 atoms in the primitive cell, 14.76 Å³ per atom, 6.16 g/cm³", "Neighbours: Ce has 10 C (2 at 2.50 and 8 at 2.73 Å) and 4 Ce at 3.75 Å. C has 1 C at 1.31 Å and 5 Ce (1 at 2.50 and 4 at 2.73 Å).", "Formation energy: −0.219 eV per atom, from fcc Ce (space group Fm-3m) and graphite (space group P6_3/mmc).", "Magnetism: no moments. No lower state came from starting with parallel spins. The first, coarse run had moments, which died in the relaxation.", "Band gap (rev-vdW-DF2): none, so it is a metal. The density of states at the Fermi level, averaged over about 0.1 eV, is 1.27 per eV per atom."]}, "run_times": {"this_calculation": ["VASP, rev-vdW-DF2 single point, 3 runs (3 atoms, light settings): from 14 s (576 k-points) to 28 s (5×5×5 k-mesh, spin-polarised) on 16 vCPUs, summing to 58 s.", "The learned potential PET-OMat, finite-difference Hessian to precondition DFT's relaxation, 3 runs (3 atoms): 11 to 12 s each on 4 vCPUs (AMD EPYC), summing to 34 s.", "VASP, rev-vdW-DF2 relaxation, 3 runs (3 atoms): from 1.7 min (2,400 k-points, 3 steps) to 2.0 min (432 k-points, spin-polarised, 4 steps) on 16 vCPUs, summing to 5.7 min.", "VASP, rev-vdW-DF2 single point with band energies (3 atoms, 1,024 k-points, bands at 219 k-points): 40 s on 16 vCPUs (Intel Xeon).", "Together these used 2.0 vCPU-hours."]}}